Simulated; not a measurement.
{"material": "Mo(110) on SiO₂(0001) (quartz structure)", "family": "metal films on oxides and halides", "design": {"metal": "Mo(110)", "substrate": "SiO2(0001)"}, "interface": "Mo(110) on SiO₂(0001) (quartz structure)", "metal_structure": "bcc", "model": "A clean film on a clean face, at 0 K. It is strained to a common cell with at least six of its atoms to a layer, and never to a smaller one or a multiple of that, even where the two lattices match, so it usually meets the face at many different sites. The work of adhesion is the work to part them, or twice the metal's surface energy if that is less. The contact angle follows from it by the Young–Dupré equation.", "method": "r²SCAN+rVV10 with PAW, in the DFT code. The learned potential PET-MAD searched for the face's reconstruction and the film's placing, and DFT relaxed the lowest that it found, with the ceramic's lower half held and the film's outer layers rigid. There is no dipole correction. The metal's surface energy is for the film's own strain, by r²SCAN+rVV10, with its own PAW datasets and a smooth cutoff centred on 450 eV. The crystal was strained in the plane as the film is, and its planes' spacing was relaxed. A slab of eight such planes, with one cell in the plane and so no room to reconstruct, was relaxed, and counted from that crystal. With no strain that method gives 3.37 J/m², against 3.37 at 450 eV in the DFT code. Each material's crystal and the ceramic's surface energy were calculated once beforehand, and aren't among this design's timed runs. The crystals are from the DFT code, and a surface energy whose method isn't given above is from the DFT code.", "check_against_measurements": {"summary": "The work of adhesion was compared with published wetting, mostly read at second hand (Harding 1970, Ogino 1973, Li 1992, Gladkikh 2015, and others). Nearly all is of liquid drops, whose works were divided by 0.78, the median ratio of the liquids' measured tensions to the calculated surface energies. On 46 pairs, changes were 0.73 J/m² off, against 0.84 for predicting none, but changes of substrate alone were no better than predicting none, and Fe, Co and Ni on silica came out about 1 J/m² too low. So the least change is supported only for a change of metal. A single contact angle, fitted to all pairs, does better, at 0.60. Pairs that reacted in the laboratory were left out, though some are allowed here, such as Ti on MgO. The angle was not scored, and the height and the barrier are unchecked. Three pairs that were found later, on Y₂O₃ and BaTiO₃, were missed by 0.4 to 0.6 J/m², and leave those figures nearly as they are. Only 16 of the listed crystals were compared, so the rest are unchecked, as are films of Sb, Bi and compounds.", "properties": {"work of adhesion": {"bar": "missed, with an error in a change of 0.73 J/m² where at most 0.45 was allowed, and 73% of signs right where 80% were needed", "least_change_taken_as_resolved": "0.8 J/m²"}}, "failed": {"a work of adhesion's change between two substrates": "an error in a change of 0.68 J/m², against a bar of 0.45 and 0.60 for predicting no change"}}, "caution": "Some of these results are doubtful; see the notes after them.", "work_of_adhesion_J_per_m2": 0.32, "work_to_part_J_per_m2": 0.32, "work_to_part_before_sides_relax_J_per_m2": 0.32, "work_to_part_by_PET_MAD_J_per_m2": 0.07, "given_back_as_sides_relax_J_per_m2": {"film": 0.0, "ceramic": 0.01}, "contact_angle_degrees": 155, "metal_surface_energy_J_per_m2": 3.31, "ceramic_surface_energy_mean_of_both_faces_J_per_m2": 0.79, "first_layer_above_highest_ceramic_atom_angstrom": 3.2, "first_layer_to_nearest_ceramic_atom": {"Mo–O": {"least_angstrom": 3.23, "mean_angstrom": 3.5, "film_atoms": 11, "film_atoms_near_the_least": 7, "near_means_within_angstrom": 0.35}, "Mo–Si": {"least_angstrom": 3.98, "mean_angstrom": 4.15, "film_atoms": 11, "film_atoms_near_the_least": 9, "near_means_within_angstrom": 0.35}}, "in_the_top_angstrom_of_a_cell_of_the_bare_face": "3 O and 2 Si", "area_angstrom2": 82.3, "film_principal_strains": [0.0682, 0.0018], "angle_as_laid_between_film_shortest_in_plane_bond_and_face_shortest_repeat_degrees": 7.6, "k_mesh": [3, 3, 1], "electron_barrier_with_HSE06_edges_eV": 2.14, "ceramic_HSE06_gap_on_its_mesh_eV": 7.91, "barrier_range_over_the_middle_atoms_eV": 0.17, "barrier_definition": "The bulk's HSE06 conduction edge, lined up on the electrostatic potential at the slab's middle atoms, less the slab's r²SCAN+rVV10 Fermi level. The range is the span of those atoms' line-ups. That span is between single sites of a thin, relaxed slab, and isn't the mean's error. In 173 test designs the innermost atoms alone moved the mean by at most about 0.25 eV.", "structure_relaxed_by_PET_MAD": {"cell_angstrom": [[-7.309, 4.22, 0.0], [-4.873, -8.44, 0.0], [0.0, 0.0, 34.098]], "elements": ["O", "O", "O", "O", "Si", "Si", "Si", "Si", "O", "O", "O", "O", "O", "O", "O", "O", "Si", "Si", "Si", "Si", "O", "O", "O", "O", "O", "O", "O", "O", "Si", "Si", "Si", "Si", "O", "O", "O", "O", "O", "O", "O", "O", "Si", "Si", "Si", "Si", "O", "O", "O", "O", "O", "O", "O", "O", "Si", "Si", "Si", "Si", "O", "O", "O", "O", "O", "O", "O", "O", "Si", "Si", "Si", "Si", "O", "O", "O", "O", "O", "O", "O", "O", "Si", "Si", "Si", "Si", "O", "O", "O", "O", "O", "O", "O", "O", "Si", "Si", "Si", "Si", "O", "O", "O", "O", "O", "O", "O", "O", "Si", "Si", "Si", "Si", "O", "O", "O", "O", "Mo", "Mo", "Mo", "Mo", "Mo", "Mo", "Mo", "Mo", "Mo", "Mo", "Mo", "Mo", "Mo", "Mo", "Mo", "Mo", "Mo", "Mo", "Mo", "Mo", "Mo", "Mo", "Mo", "Mo", "Mo", "Mo", "Mo", "Mo", "Mo", "Mo", "Mo", "Mo", "Mo", "Mo", "Mo", "Mo", "Mo", "Mo", "Mo", "Mo", "Mo", "Mo", "Mo", "Mo"], "positions_angstrom": [[-10.335, -1.933, 5.584], [-7.899, -6.153, 5.584], [-7.899, 2.287, 5.584], [-5.462, -1.933, 5.584], [-3.616, -4.767, 6.124], [-8.488, -4.767, 6.124], [-1.179, -0.547, 6.124], [-6.052, -0.547, 6.124], [-7.525, -3.543, 5.731], [-5.089, -7.763, 5.731], [-5.089, 0.677, 5.731], [-2.652, -3.543, 5.731], [-5.078, -4.5, 5.5], [-9.951, -4.5, 5.5], [-2.642, -0.28, 5.5], [-7.515, -0.28, 5.5], [-5.991, -3.343, 6.151], [-10.864, -3.343, 6.151], [-3.554, 0.877, 6.151], [-8.427, 0.877, 6.151], [-6.196, -0.663, 7.738], [-3.76, -4.883, 7.738], [-8.633, -4.883, 7.738], [-1.324, -0.663, 7.738], [-5.859, -3.395, 7.778], [-10.732, -3.395, 7.778], [-3.422, 0.825, 7.778], [-8.295, 0.825, 7.778], [-4.939, -4.351, 8.711], [-9.812, -4.351, 8.711], [-2.503, -0.132, 8.711], [-7.375, -0.132, 8.711], [-8.338, -1.294, 9.27], [-5.902, -5.514, 9.27], [-5.902, 2.926, 9.27], [-3.466, -1.294, 9.27], [-4.233, -3.663, 9.984], [-9.106, -3.663, 9.984], [-1.797, 0.557, 9.984], [-6.67, 0.557, 9.984], [-3.574, -2.298, 10.525], [-8.447, -2.298, 10.525], [-6.011, -6.518, 10.525], [-6.011, 1.922, 10.525], [-6.968, -2.517, 11.128], [-4.532, -6.737, 11.128], [-4.532, 1.703, 11.128], [-2.095, -2.517, 11.128], [-4.524, -1.733, 11.708], [-9.397, -1.733, 11.708], [-6.96, -5.953, 11.708], [-6.96, 2.487, 11.708], [-6.004, -1.959, 12.306], [-3.567, -6.179, 12.306], [-8.44, -6.179, 12.306], [-1.131, -1.959, 12.306], [-6.523, -0.567, 12.938], [-4.046, -4.764, 12.931], [-8.905, -4.769, 12.966], [-1.655, -0.589, 12.99], [-5.976, -3.049, 13.511], [-10.852, -3.056, 13.505], [-3.568, 1.14, 13.496], [-8.439, 1.133, 13.494], [-5.033, -4.217, 14.073], [-9.908, -4.213, 14.095], [-2.64, -0.013, 14.125], [-7.502, -0.029, 14.09], [-8.31, -1.277, 14.736], [-5.915, -5.46, 14.605], [-5.903, 2.969, 14.618], [-3.493, -1.223, 14.788], [-4.24, -3.649, 15.377], [-9.167, -3.618, 15.422], [-1.84, 0.624, 15.388], [-6.686, 0.578, 15.354], [-3.749, -2.251, 15.983], [-8.603, -2.226, 15.988], [-6.164, -6.394, 15.869], [-6.163, 2.0, 15.852], [-7.38, -2.596, 17.018], [-4.857, -6.698, 16.798], [-4.871, 1.672, 16.799], [-2.491, -2.577, 16.981], [-4.83, -1.598, 17.022], [-9.61, -1.427, 16.994], [-7.176, -5.602, 16.876], [-7.221, 2.752, 16.84], [-7.259, -2.678, 18.626], [-4.765, -6.83, 18.399], [-4.786, 1.576, 18.403], [-2.311, -2.594, 18.584], [-8.709, -2.369, 19.309], [-6.239, -6.693, 19.061], [-6.233, 1.814, 19.073], [-3.725, -2.319, 19.337], [-6.688, -4.118, 19.072], [-11.436, -4.027, 18.808], [-4.231, 0.161, 18.905], [-9.063, 0.189, 19.064], [-7.203, -5.53, 18.479], [-7.162, 2.969, 18.428], [-4.776, -1.317, 18.603], [-9.644, -1.243, 18.59], [-3.866, -5.649, 19.053], [-8.706, -5.713, 18.999], [-1.316, -1.423, 19.071], [-6.239, -1.571, 19.234], [-13.36, -8.17, 22.1], [-16.226, -8.583, 22.129], [-12.711, -5.476, 22.111], [-15.555, -5.881, 22.074], [-18.44, -6.23, 22.101], [-13.992, -10.889, 22.06], [-12.023, -2.81, 22.127], [-14.89, -3.192, 22.113], [-10.481, -7.783, 22.121], [-14.216, -0.48, 22.104], [-9.778, -5.118, 22.11], [-12.247, -9.327, 24.142], [-15.114, -9.712, 24.141], [-11.58, -6.638, 24.143], [-14.456, -7.024, 24.142], [-17.328, -7.4, 24.147], [-8.025, -3.564, 24.138], [-10.904, -3.952, 24.139], [-13.799, -4.342, 24.149], [-16.665, -4.72, 24.141], [-13.13, -1.65, 24.152], [-15.997, -2.031, 24.144], [-13.35, -8.178, 26.375], [-16.229, -8.562, 26.375], [-12.685, -5.492, 26.375], [-15.564, -5.876, 26.375], [-18.444, -6.26, 26.375], [-14.014, -10.863, 26.375], [-12.021, -2.807, 26.375], [-14.9, -3.191, 26.375], [-10.47, -7.794, 26.375], [-14.236, -0.505, 26.375], [-9.806, -5.109, 26.375], [-12.242, -9.329, 28.598], [-15.122, -9.712, 28.598], [-11.578, -6.644, 28.598], [-14.457, -7.027, 28.598], [-17.336, -7.411, 28.598], [-8.034, -3.574, 28.598], [-10.913, -3.958, 28.598], [-13.793, -4.342, 28.598], [-16.672, -4.725, 28.598], [-13.128, -1.656, 28.598], [-16.008, -2.04, 28.598]]}, "structure_relaxed_by_DFT": {"cell_angstrom": [[-7.309, 4.22, 0.0], [-4.873, -8.44, 0.0], [0.0, 0.0, 34.098]], "elements": ["O", "O", "O", "O", "Si", "Si", "Si", "Si", "O", "O", "O", "O", "O", "O", "O", "O", "Si", "Si", "Si", "Si", "O", "O", "O", "O", "O", "O", "O", "O", "Si", "Si", "Si", "Si", "O", "O", "O", "O", "O", "O", "O", "O", "Si", "Si", "Si", "Si", "O", "O", "O", "O", "O", "O", "O", "O", "Si", "Si", "Si", "Si", "O", "O", "O", "O", "O", "O", "O", "O", "Si", "Si", "Si", "Si", "O", "O", "O", "O", "O", "O", "O", "O", "Si", "Si", "Si", "Si", "O", "O", "O", "O", "O", "O", "O", "O", "Si", "Si", "Si", "Si", "O", "O", "O", "O", "O", "O", "O", "O", "Si", "Si", "Si", "Si", "O", "O", "O", "O", "Mo", "Mo", "Mo", "Mo", "Mo", "Mo", "Mo", "Mo", "Mo", "Mo", "Mo", "Mo", "Mo", "Mo", "Mo", "Mo", "Mo", "Mo", "Mo", "Mo", "Mo", "Mo", "Mo", "Mo", "Mo", "Mo", "Mo", "Mo", "Mo", "Mo", "Mo", "Mo", "Mo", "Mo", "Mo", "Mo", "Mo", "Mo", "Mo", "Mo", "Mo", "Mo", "Mo", "Mo"], "positions_angstrom": [[-10.335, -1.933, 5.584], [-7.899, -6.153, 5.584], [-7.899, 2.287, 5.584], [-5.462, -1.933, 5.584], [-3.616, -4.767, 6.124], [-8.488, -4.767, 6.124], [-1.179, -0.547, 6.124], [-6.052, -0.547, 6.124], [-7.525, -3.543, 5.731], [-5.089, -7.763, 5.731], [-5.089, 0.677, 5.731], [-2.652, -3.543, 5.731], [-5.078, -4.5, 5.5], [-9.951, -4.5, 5.5], [-2.642, -0.28, 5.5], [-7.515, -0.28, 5.5], [-5.991, -3.343, 6.151], [-10.864, -3.343, 6.151], [-3.554, 0.877, 6.151], [-8.427, 0.877, 6.151], [-6.196, -0.663, 7.738], [-3.76, -4.883, 7.738], [-8.633, -4.883, 7.738], [-1.324, -0.663, 7.738], [-5.859, -3.395, 7.778], [-10.732, -3.395, 7.778], [-3.422, 0.825, 7.778], [-8.295, 0.825, 7.778], [-4.939, -4.351, 8.711], [-9.812, -4.351, 8.711], [-2.503, -0.132, 8.711], [-7.375, -0.132, 8.711], [-8.338, -1.294, 9.27], [-5.902, -5.514, 9.27], [-5.902, 2.926, 9.27], [-3.466, -1.294, 9.27], [-4.233, -3.663, 9.984], [-9.106, -3.663, 9.984], [-1.797, 0.557, 9.984], [-6.67, 0.557, 9.984], [-3.574, -2.298, 10.525], [-8.447, -2.298, 10.525], [-6.011, -6.518, 10.525], [-6.011, 1.922, 10.525], [-6.968, -2.517, 11.128], [-4.532, -6.737, 11.128], [-4.532, 1.703, 11.128], [-2.095, -2.517, 11.128], [-4.524, -1.733, 11.708], [-9.397, -1.733, 11.708], [-6.96, -5.953, 11.708], [-6.96, 2.487, 11.708], [-6.004, -1.959, 12.306], [-3.567, -6.179, 12.306], [-8.44, -6.179, 12.306], [-1.131, -1.959, 12.306], [-6.508, -0.553, 12.918], [-4.052, -4.763, 12.915], [-8.92, -4.766, 12.931], [-1.638, -0.563, 12.94], [-5.989, -3.072, 13.482], [-10.865, -3.076, 13.478], [-3.568, 1.133, 13.473], [-8.439, 1.132, 13.473], [-5.048, -4.235, 14.076], [-9.922, -4.233, 14.086], [-2.633, -0.023, 14.098], [-7.5, -0.028, 14.083], [-8.332, -1.293, 14.636], [-5.908, -5.5, 14.576], [-5.903, 2.936, 14.587], [-3.482, -1.273, 14.66], [-4.255, -3.649, 15.353], [-9.154, -3.631, 15.372], [-1.837, 0.596, 15.356], [-6.698, 0.577, 15.343], [-3.733, -2.237, 15.926], [-8.597, -2.222, 15.925], [-6.156, -6.423, 15.868], [-6.157, 1.997, 15.866], [-7.326, -2.556, 16.879], [-4.851, -6.732, 16.778], [-4.859, 1.679, 16.785], [-2.448, -2.549, 16.868], [-4.794, -1.511, 16.909], [-9.621, -1.43, 16.896], [-7.183, -5.63, 16.836], [-7.204, 2.77, 16.828], [-7.213, -2.634, 18.504], [-4.748, -6.83, 18.4], [-4.755, 1.595, 18.408], [-2.306, -2.602, 18.492], [-8.678, -2.4, 19.15], [-6.223, -6.662, 19.034], [-6.218, 1.806, 19.049], [-3.755, -2.379, 19.169], [-6.612, -4.065, 18.915], [-11.432, -4.031, 18.805], [-4.164, 0.173, 18.845], [-9.024, 0.187, 18.92], [-7.177, -5.497, 18.452], [-7.16, 2.964, 18.437], [-4.749, -1.286, 18.516], [-9.618, -1.251, 18.509], [-3.829, -5.643, 18.99], [-8.683, -5.671, 18.966], [-1.34, -1.422, 19.004], [-6.241, -1.479, 19.073], [-13.352, -8.172, 22.364], [-16.227, -8.562, 22.364], [-12.696, -5.486, 22.374], [-15.571, -5.875, 22.359], [-18.439, -6.242, 22.367], [-13.996, -10.862, 22.349], [-12.016, -2.803, 22.379], [-14.898, -3.183, 22.368], [-10.48, -7.783, 22.37], [-14.22, -0.49, 22.376], [-9.798, -5.102, 22.365], [-12.244, -9.322, 24.392], [-15.115, -9.706, 24.388], [-11.579, -6.636, 24.392], [-14.459, -7.023, 24.391], [-17.331, -7.403, 24.394], [-8.028, -3.566, 24.39], [-10.906, -3.95, 24.388], [-13.796, -4.336, 24.39], [-16.671, -4.718, 24.39], [-13.124, -1.649, 24.395], [-16.004, -2.033, 24.388], [-13.347, -8.171, 26.578], [-16.227, -8.555, 26.578], [-12.683, -5.486, 26.578], [-15.562, -5.869, 26.578], [-18.442, -6.253, 26.578], [-14.012, -10.856, 26.578], [-12.018, -2.8, 26.578], [-14.898, -3.184, 26.578], [-10.468, -7.787, 26.578], [-14.233, -0.498, 26.578], [-9.803, -5.102, 26.578], [-12.24, -9.322, 28.8], [-15.119, -9.706, 28.8], [-11.575, -6.636, 28.8], [-14.455, -7.02, 28.8], [-17.334, -7.404, 28.8], [-8.031, -3.567, 28.8], [-10.911, -3.951, 28.8], [-13.79, -4.335, 28.8], [-16.67, -4.718, 28.8], [-13.126, -1.649, 28.8], [-16.005, -2.033, 28.8]]}, "notes_on_the_results": {"warnings": ["To fit the cell, the film's area is enlarged by over 5%. The metal's surface energy is that strained film's. The comparison with measurements used unstrained ones, so it doesn't test this one.", "The work to part, the contact angle and any cap on the work of adhesion are the strained film's too. A thick film or a drop would shed the strain, and its values would need a less strained cell."]}, "run_times": ["search of a film's placings with PET-MAD (152 atoms): 130 s on 16 vCPUs (AMD EPYC).", "r²SCAN+rVV10 relaxation of a slab, 5 runs (44 to 152 atoms): 88 to 959 s each on 16 vCPUs (AMD EPYC, Intel Xeon).", "r²SCAN+rVV10 relaxation of a joined cell (152 atoms): 329 s on 16 vCPUs (AMD EPYC).", "r²SCAN+rVV10 relaxation of a bare slab, 2 runs (108 atoms): 51 to 312 s each on 16 vCPUs (AMD EPYC, Intel Xeon).", "r²SCAN+rVV10 relaxation of a bare film in the DFT code, 2 runs (44 atoms): 92 to 107 s each on 16 vCPUs (AMD EPYC, Intel Xeon).", "r²SCAN+rVV10 single point of a crystal (9 atoms): 11 s on 16 vCPUs (Intel Xeon).", "HSE06 single point of a crystal (9 atoms): 10 s on 16 vCPUs (AMD EPYC).", "r²SCAN+rVV10 single point of a joined cell (152 atoms): 124 s on 16 vCPUs (Intel Xeon).", "r²SCAN+rVV10 relaxation of a metal's crystal and slab, 2 runs (8 atoms): 21 to 29 s each on 16 vCPUs (AMD EPYC)."]}